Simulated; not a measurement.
{"material": "amorphous SiO₂/largely crystalline HfO₂ with an oxide layer of 50% Gd and 50% La, at 10.9×10¹⁴ cations/cm²", "family": "thinner and thicker dipole layers between amorphous silica and largely crystalline hafnia", "design": {"dopant": "Gd", "codopant": "La", "share": 50, "cations": 12}, "added_cations_1e14_per_cm2": {"Gd": 5.44, "La": 5.44}, "method": "Learned potentials made this structure. NEP89 quenched the two films, and PET-MAD relaxed them, and then, with every mass set to 25 u, melted the middle of the stack at 5000 K, held it at 3200 K for 4.5 ps, cooled it to 1400 K in 9 ps and then to 100 K, and relaxed it. r²SCAN in VASP at 420 eV (PAW, Γ point, dipole correction) then relaxed it for up to 12 steps, towards 0.12 eV/Å. Atoms tagged 0 stayed where the potentials put them, and those tagged 2 moved as one body. A threshold shift is the vacuum step of a blank, which is the same stack with a layer of HfO₂, less this stack's. The learned potential is poor for open 4f shells, so it melted Y in place of Gd, and only the DFT relaxation tells the two apart. There Gd is trivalent, with its 4f electrons held in the core, so their levels are left out of the gap. Our DFT code has no PAW file of Eu, Gd or Yb with 4f in the core, so VASP calculated these cells. The undoped ones are our DFT code's. The blank's layer has as many cations as this one. What HSE06 adds to the blank is taken from a blank with eight. No cell was tested for whether bonds still join the silica to the hafnia.", "check_against_measurements": "At this dose the method failed its check. With La, Al and Y, mean shifts from the blank were 0.37 V off, where predicting no shift gives 0.29, though the three came out in the measured order. From the stack with no layer, which wasn't the check's zero, they were 0.20 V off. The measured values were interpolated or scaled from other doses, and the other elements and quantities are unchecked at this one. Measured with Gd alone, in other stacks: about −0.35 V from a cap of unknown dose, though +0.11 V without the gate's silicon overlayer (Caraveo-Frescas et al., Applied Physics Letters, 2012). Measured with La alone, in other stacks: −55 mV for each 10¹⁴/cm² (Suarez-Segovia et al., IEEE Electron Device Letters), and −0.35 V from a cap of unknown dose (Sato et al., VLSI Symposium 2008).", "limits": "There is no silicon channel, gate metal or fixed charge, and the layer was put at the interface by hand. The potentials have no explicit long-range electrostatics. PET-MAD's energies favour large dipoles more than r²SCAN's do, so it probably exaggerates differences between layers. The slab's free faces can set its gap. The melt's height is fixed by an assumed volume for each oxide, which the added thickness mostly repeats.", "note": "This is one small glass. Its step scatters from glass to glass by 0.6 to 1.2 V, depending on the layer, so only the mean of many is a prediction. A state's shares are of its weight inside VASP's PAW spheres, and another division would give other shares.", "zero_of_the_shifts": "The blank only adds HfO₂ to HfO₂, which should shift nothing, yet its vacuum step lies 0.41 ± 0.05 V from that of the stack with no layer, for an unknown cause. So the zero of these shifts is unsure by about that much, and those from the blank were mostly more negative than the measured ones.", "threshold_shift_of_all_cells_V": {"mean": -0.717, "standard_error": 0.077, "cells": 127, "mean_from_the_stack_with_no_layer": -0.307}, "r2SCAN": {"vacuum_step_hafnia_less_silica_eV": -1.401, "slab_gap_eV": 4.119, "highest_filled_state_shares": {"O": 0.93, "Si": 0.01, "Hf": 0.0, "Gd": 0.05, "La": 0.01}, "lowest_empty_state_shares": {"O": 0.14, "Si": 0.0, "Hf": 0.82, "Gd": 0.0, "La": 0.04}, "threshold_shift_V": 0.061, "largest_force_left_eV_per_angstrom": 0.209, "dopants": {"Gd": {"effective_coordination_number": 5.16, "oxygen_bond_angstrom": 2.27, "share_of_its_oxygens_on_Si": 0.54, "share_of_its_oxygens_on_Hf": 0.35}, "La": {"effective_coordination_number": 5.95, "oxygen_bond_angstrom": 2.448, "share_of_its_oxygens_on_Si": 0.41, "share_of_its_oxygens_on_Hf": 0.41}}, "Si_O_Si_bridges": 40, "oxygens_on_one_Si": 16, "O_O_bonds": 0}, "structure_from_the_learned_potentials": {"cell_angstrom": [10.5, 10.5, 31.0], "elements": "O O O O O O O O O O Si O O Si O Si O Si Si Si O O Si O Si Si O O O O O O O O O Si Si Si Si O O O O Si Si Si Si O O O O O O Si O Si Si Si O Si Si O O O Si O O O O O O O Hf O O Hf O O O Hf Hf O Hf O Hf Hf Hf Hf O Hf O O Hf O O O Hf Hf Hf O O O O O O O O O O O O Hf Hf O Hf Hf O O O Hf O O Hf O O O O O Hf O O O O O O Hf O O Hf O O O O Hf O Gd La O O La Gd O O O O Gd O La La Gd O O La O O O Gd O O Gd La O O O", "tags": "000000101001100110010111001110000001011111110011010100101011101010111111111211222211112211212122112222211112221211221211111121212122122122112222111111111111111111111111111111", "positions_angstrom": [[5.554, 1.892, 6.446], [6.562, 4.452, 5.937], [10.26, 9.547, 7.883], [0.335, 1.472, 9.002], [4.855, 10.169, 7.81], [3.696, 0.195, 5.469], [6.691, 4.22, 12.334], [0.95, 10.071, 5.556], [7.787, 0.55, 17.06], [6.982, 8.707, 7.911], [5.445, 3.518, 6.74], [10.178, 6.258, 13.502], [5.13, 8.777, 12.782], [2.313, 3.588, 6.373], [0.058, 5.784, 8.148], [3.369, 7.439, 9.724], [3.518, 6.149, 10.714], [0.138, 5.9, 6.534], [1.889, 1.726, 8.605], [0.598, 7.553, 13.312], [4.656, 7.613, 8.715], [9.841, 7.338, 10.08], [8.774, 0.204, 15.772], [7.8, 3.676, 10.009], [2.177, 0.62, 5.93], [10.296, 10.442, 9.212], [5.613, 2.421, 10.631], [1.916, 10.252, 12.932], [7.83, 1.954, 12.146], [8.821, 9.131, 5.852], [3.919, 3.954, 6.282], [5.776, 3.847, 8.33], [0.394, 7.495, 6.184], [2.238, 0.575, 7.538], [6.264, 9.827, 5.67], [4.738, 9.401, 11.392], [7.304, 8.705, 6.298], [4.116, 1.914, 11.06], [0.556, 6.482, 9.508], [8.417, 1.267, 14.608], [8.844, 10.276, 9.888], [6.178, 5.688, 10.241], [3.476, 8.808, 10.59], [2.222, 5.83, 11.692], [7.601, 5.665, 6.38], [6.919, 4.729, 9.134], [9.058, 1.93, 13.238], [4.406, 0.438, 11.699], [7.612, 5.646, 8.002], [2.438, 4.958, 13.009], [9.173, 5.46, 5.933], [10.204, 8.832, 12.64], [2.057, 3.175, 7.921], [10.387, 9.056, 6.34], [0.787, 10.003, 10.494], [5.102, 0.3, 6.326], [6.231, 5.797, 11.877], [5.566, 8.991, 8.676], [1.906, 7.342, 9.053], [0.58, 10.193, 12.099], [6.995, 2.991, 11.26], [7.103, 7.134, 5.843], [7.449, 6.799, 12.215], [1.957, 2.213, 5.507], [7.099, 8.426, 15.945], [1.336, 4.87, 6.023], [5.982, 9.295, 10.253], [8.365, 9.203, 15.229], [1.808, 7.328, 12.234], [1.061, 5.384, 10.628], [2.993, 1.79, 9.868], [1.351, 7.784, 14.714], [6.756, 5.861, 21.47], [6.394, 1.98, 19.762], [5.842, 9.625, 18.748], [1.276, 7.278, 23.998], [8.158, 1.661, 21.838], [8.072, 3.9, 18.331], [8.275, 5.913, 25.474], [10.026, 4.614, 25.103], [4.778, 2.029, 24.001], [4.778, 5.91, 25.47], [9.899, 4.87, 18.131], [1.119, 7.074, 21.692], [3.087, 5.677, 21.358], [8.028, 9.719, 18.715], [6.524, 9.862, 25.1], [6.528, 4.617, 25.101], [4.909, 4.572, 21.306], [6.293, 0.577, 21.377], [6.524, 8.39, 23.708], [3.179, 1.766, 19.669], [1.275, 2.028, 24.002], [8.343, 6.978, 21.937], [1.274, 8.718, 25.523], [8.274, 0.66, 25.478], [3.163, 5.948, 17.862], [8.401, 2.76, 20.092], [10.024, 9.864, 25.101], [3.027, 3.139, 23.717], [10.026, 3.14, 23.715], [8.273, 8.719, 25.52], [4.779, 3.47, 25.528], [7.633, 9.72, 20.685], [1.681, 9.646, 20.659], [10.291, 0.254, 16.304], [6.536, 6.726, 19.679], [4.772, 0.66, 25.473], [10.026, 8.389, 23.711], [3.026, 8.391, 23.711], [3.055, 4.656, 19.461], [8.275, 7.278, 23.996], [1.076, 7.902, 19.74], [1.492, 4.547, 21.722], [4.775, 7.278, 23.996], [3.027, 4.614, 25.103], [0.843, 3.864, 17.278], [1.276, 5.909, 25.471], [4.873, 1.658, 15.96], [5.034, 8.091, 19.869], [2.418, 2.694, 14.85], [10.292, 6.226, 19.61], [10.223, 5.315, 21.445], [1.25, 1.511, 21.87], [8.276, 3.471, 25.528], [8.198, 4.428, 21.292], [10.023, 5.861, 23.516], [3.748, 2.643, 12.439], [8.276, 2.027, 24.003], [4.691, 1.848, 21.839], [1.275, 3.467, 25.531], [3.018, 0.612, 23.516], [4.733, 7.121, 17.86], [3.026, 5.863, 23.517], [10.021, 0.611, 23.518], [2.941, 0.593, 21.355], [4.775, 8.718, 25.524], [6.523, 0.612, 23.517], [4.586, 3.218, 19.877], [4.685, 9.794, 21.12], [1.273, 0.659, 25.475], [6.527, 5.862, 23.513], [6.528, 3.14, 23.714], [3.024, 9.865, 25.101], [9.921, 8.956, 19.163], [3.283, 0.924, 14.0], [1.068, 1.731, 18.417], [2.274, 10.378, 17.858], [3.122, 7.229, 19.903], [4.423, 4.005, 14.299], [6.716, 5.851, 17.471], [1.598, 7.253, 17.796], [3.305, 5.5, 15.914], [9.567, 3.38, 13.705], [7.667, 8.13, 17.464], [8.414, 8.486, 10.987], [3.155, 9.675, 15.431], [9.954, 10.323, 21.398], [1.014, 4.396, 14.835], [4.404, 10.373, 17.111], [10.222, 3.611, 19.865], [5.312, 4.044, 18.19], [8.165, 5.425, 14.241], [4.913, 7.09, 21.808], [9.043, 5.627, 16.525], [5.061, 5.965, 12.972], [1.241, 9.105, 16.429], [10.155, 0.961, 12.558], [6.713, 6.948, 15.401], [6.546, 2.596, 16.96], [4.128, 7.708, 14.492], [6.53, 4.246, 15.643], [9.299, 1.054, 19.35], [5.714, 9.209, 15.783]]}, "structure_after_r2SCAN": {"cell_angstrom": [10.5, 10.5, 31.0], "elements": "O O O O O O O O O O Si O O Si O Si O Si Si Si O O Si O Si Si O O O O O O O O O Si Si Si Si O O O O Si Si Si Si O O O O O O Si O Si Si Si O Si Si O O O Si O O O O O O O Hf O O Hf O O O Hf Hf O Hf O Hf Hf Hf Hf O Hf O O Hf O O O Hf Hf Hf O O O O O O O O O O O O Hf Hf O Hf Hf O O O Hf O O Hf O O O O O Hf O O O O O O Hf O O Hf O O O O Hf O Gd La O O La Gd O O O O Gd O La La Gd O O La O O O Gd O O Gd La O O O", "tags": "000000101001100110010111001110000001011111110011010100101011101010111111111211222211112211212122112222211112221211221211111121212122122122112222111111111111111111111111111111", "positions_angstrom": [[5.554, 1.892, 6.446], [6.562, 4.452, 5.937], [10.26, 9.547, 7.883], [0.335, 1.472, 9.002], [4.855, 10.169, 7.81], [3.696, 0.195, 5.469], [6.633, 4.175, 12.277], [0.95, 10.071, 5.556], [7.81, 0.525, 16.943], [6.982, 8.707, 7.911], [5.445, 3.518, 6.74], [10.227, 6.214, 13.442], [5.156, 8.815, 12.796], [2.313, 3.588, 6.373], [0.058, 5.784, 8.148], [3.366, 7.409, 9.706], [3.518, 6.06, 10.616], [0.138, 5.9, 6.534], [1.889, 1.726, 8.605], [0.664, 7.491, 13.23], [4.656, 7.613, 8.715], [9.831, 7.328, 10.089], [8.774, 0.244, 15.636], [7.816, 3.683, 9.993], [2.177, 0.62, 5.93], [10.296, 10.442, 9.212], [5.638, 2.36, 10.531], [1.924, 10.232, 12.91], [7.822, 1.911, 12.057], [8.821, 9.131, 5.852], [3.919, 3.954, 6.282], [5.776, 3.847, 8.33], [0.394, 7.495, 6.184], [2.238, 0.575, 7.538], [6.264, 9.827, 5.67], [4.756, 9.379, 11.386], [7.304, 8.705, 6.298], [4.144, 1.894, 10.993], [0.544, 6.477, 9.503], [8.344, 1.35, 14.538], [8.84, 10.29, 9.88], [6.164, 5.692, 10.216], [3.496, 8.739, 10.629], [2.23, 5.748, 11.597], [7.601, 5.665, 6.38], [6.919, 4.729, 9.134], [9.036, 1.918, 13.148], [4.404, 0.419, 11.637], [7.612, 5.646, 8.002], [2.451, 4.875, 12.907], [9.173, 5.46, 5.933], [10.248, 8.775, 12.62], [2.057, 3.175, 7.921], [10.387, 9.056, 6.34], [0.787, 9.991, 10.482], [5.102, 0.3, 6.326], [6.2, 5.77, 11.844], [5.566, 8.991, 8.676], [1.887, 7.356, 9.062], [0.586, 10.155, 12.086], [6.982, 2.958, 11.197], [7.103, 7.134, 5.843], [7.435, 6.746, 12.199], [1.957, 2.213, 5.507], [7.126, 8.475, 15.791], [1.336, 4.87, 6.023], [5.988, 9.286, 10.247], [8.382, 9.255, 15.044], [1.818, 7.256, 12.108], [1.038, 5.322, 10.565], [2.997, 1.772, 9.844], [1.48, 7.703, 14.6], [6.795, 5.88, 21.251], [6.439, 2.022, 19.545], [5.918, 9.641, 18.643], [1.314, 7.31, 23.755], [8.181, 1.716, 21.628], [8.119, 3.94, 18.161], [8.314, 5.944, 25.23], [10.064, 4.645, 24.859], [4.817, 2.06, 23.758], [4.817, 5.941, 25.227], [9.935, 4.905, 17.966], [1.149, 7.099, 21.491], [3.106, 5.685, 21.154], [8.082, 9.721, 18.568], [6.562, 9.893, 24.857], [6.567, 4.648, 24.858], [4.944, 4.614, 21.092], [6.337, 0.607, 21.145], [6.563, 8.421, 23.465], [3.277, 1.732, 19.408], [1.313, 2.059, 23.759], [8.373, 6.993, 21.714], [1.313, 8.75, 25.28], [8.312, 0.692, 25.234], [3.207, 5.957, 17.716], [8.434, 2.798, 19.898], [10.062, 9.895, 24.858], [3.065, 3.17, 23.473], [10.064, 3.171, 23.471], [8.311, 8.75, 25.277], [4.818, 3.501, 25.284], [7.705, 9.766, 20.537], [1.736, 9.646, 20.512], [10.302, 0.332, 16.124], [6.571, 6.772, 19.488], [4.811, 0.691, 25.229], [10.064, 8.42, 23.468], [3.064, 8.422, 23.467], [3.07, 4.642, 19.286], [8.314, 7.309, 23.752], [1.126, 7.923, 19.55], [1.513, 4.586, 21.521], [4.813, 7.309, 23.753], [3.065, 4.645, 24.86], [0.829, 3.854, 17.106], [1.315, 5.94, 25.228], [4.879, 1.671, 15.876], [5.066, 8.097, 19.698], [2.459, 2.619, 14.753], [10.332, 6.268, 19.423], [10.243, 5.345, 21.236], [1.318, 1.557, 21.615], [8.315, 3.502, 25.284], [8.217, 4.46, 21.083], [10.062, 5.892, 23.272], [3.82, 2.638, 12.368], [8.314, 2.058, 23.759], [4.73, 1.884, 21.607], [1.314, 3.498, 25.287], [3.057, 0.643, 23.273], [4.727, 7.201, 17.685], [3.064, 5.894, 23.273], [10.06, 0.642, 23.274], [2.998, 0.601, 21.131], [4.814, 8.749, 25.281], [6.561, 0.643, 23.273], [4.615, 3.241, 19.683], [4.719, 9.83, 20.929], [1.311, 0.69, 25.232], [6.566, 5.893, 23.27], [6.567, 3.172, 23.47], [3.063, 9.896, 24.858], [9.981, 8.986, 18.973], [3.405, 0.859, 13.922], [1.083, 1.741, 18.25], [2.214, 10.31, 17.773], [3.152, 7.223, 19.723], [4.453, 3.974, 14.225], [6.753, 5.872, 17.306], [1.628, 7.222, 17.635], [3.357, 5.483, 15.8], [9.586, 3.367, 13.556], [7.725, 8.173, 17.293], [8.39, 8.489, 10.989], [3.165, 9.645, 15.394], [10.023, 10.375, 21.168], [1.041, 4.304, 14.691], [4.395, 10.392, 17.074], [10.244, 3.662, 19.695], [5.333, 4.086, 18.026], [8.199, 5.394, 14.12], [4.957, 7.127, 21.598], [9.066, 5.666, 16.386], [5.018, 5.96, 12.914], [1.189, 9.09, 16.271], [10.116, 0.883, 12.553], [6.739, 6.994, 15.244], [6.616, 2.579, 16.818], [4.189, 7.668, 14.5], [6.563, 4.254, 15.507], [9.324, 1.099, 19.152], [5.745, 9.27, 15.685]]}, "run_times": ["melt and quench of 2 cells with the learned potential PET-MAD, 64 runs (174 atoms): 2,532 to 4,941 s each on 4 vCPUs (AMD EPYC, Intel Xeon).", "r²SCAN relaxation in VASP, 127 runs (174 atoms): 2,236 to 8,205 s each on 16 vCPUs (AMD EPYC, Intel Xeon).", "HSE06 single point in VASP, 4 runs (174 atoms): 1,864 to 2,504 s each on 16 vCPUs (AMD EPYC, Intel Xeon)."]}